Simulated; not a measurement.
{"material": "amorphous SiO₂/largely crystalline HfO₂ with an oxide layer of 75% Ac and 25% Pb", "family": "dipole layers between amorphous silica and largely crystalline hafnia", "design": {"dopant": "Pb", "codopant": "Ac", "share": 75}, "added_cations_1e14_per_cm2": {"Ac": 5.44, "Pb": 1.81}, "method": "Learned potentials made this structure. NEP89 quenched the two films, and PET-MAD relaxed them, and then, with every mass set to 25 u, melted the middle of the stack at 5000 K, held it at 3200 K for 4.5 ps, cooled it to 1400 K in 9 ps and then to 100 K, and relaxed it. r²SCAN at 500 eV (PAW, Γ point, dipole correction) then relaxed it for up to 12 steps, towards 0.12 eV/Å. Atoms tagged 0 stayed where the potentials put them, and those tagged 2 moved as one body. The undoped stacks' and crystalline oxides' values were calculated beforehand in the DFT code, with the same PAW files. A threshold shift is the vacuum step of a blank, which is the same stack with a layer of HfO₂, less this stack's.", "check_against_measurements": "This method missed its check: for six elements, differences between mean shifts were 0.32 V off, where 0.25 was allowed and predicting no change gives 0.44. That supports a large change's direction, and not its size. The other quantities are unchecked. No measured shift was compared for Ac. No measured shift was compared for Pb.", "limits": "There is no silicon channel, gate metal or fixed charge, and the layer was put at the interface by hand. The potentials have no explicit long-range electrostatics. PET-MAD's energies favour large dipoles more than r²SCAN's do, so it probably exaggerates differences between layers. The slab's free faces can set its gap. The melt's height is fixed by an assumed volume for each oxide, which the added thickness mostly repeats.", "note": "This is one small glass. Its step scatters from glass to glass by 0.6 to 1.2 V, depending on the layer, so only the mean of many is a prediction. A state's shares are as the DFT code divides it among the atoms, and another division would give other shares.", "zero_of_the_shifts": "The blank only adds HfO₂ to HfO₂, which should shift nothing, yet its vacuum step lies 0.26 ± 0.05 V from that of the stack with no layer, for an unknown cause. So the zero of these shifts is unsure by about that much, and those from the blank were mostly more negative than the measured ones.", "threshold_shift_of_all_cells_V": {"mean": -0.815, "standard_error": 0.072, "cells": 127, "mean_from_the_stack_with_no_layer": -0.549}, "left_out_of_the_mean_because": "the gap was under 0.2 eV", "r2SCAN": {"vacuum_step_hafnia_less_silica_eV": -1.285, "slab_gap_eV": 0.059, "highest_filled_state_shares": {"O": 0.8, "Si": 0.04, "Hf": 0.01, "Ac": 0.02, "Pb": 0.13}, "lowest_empty_state_shares": {"O": 0.93, "Si": 0.01, "Hf": 0.03, "Ac": 0.01, "Pb": 0.02}, "threshold_shift_V": -0.274, "largest_force_left_eV_per_angstrom": 0.117, "dopants": {"Ac": {"effective_coordination_number": 6.02, "oxygen_bond_angstrom": 2.554, "share_of_its_oxygens_on_Si": 0.5, "share_of_its_oxygens_on_Hf": 0.53}, "Pb": {"effective_coordination_number": 3.9, "oxygen_bond_angstrom": 2.377, "share_of_its_oxygens_on_Si": 1.0, "share_of_its_oxygens_on_Hf": 0.0}}, "Si_O_Si_bridges": 40, "oxygens_on_one_Si": 14, "O_O_bonds": 0}, "structure_from_the_learned_potentials": {"cell_angstrom": [10.5, 10.5, 30.0], "elements": "O O Si O O O O Si Si O O Si O O O Si O O Si Si Si O O Si O O O Si O O Si Si O O O O O Si Si O O O Si Si O O Si O O Si O O O O O O O O O Si O Si Si O O O O Si Si O O Si O Hf O Hf O Hf Hf O O Hf Hf O O O O Hf O O O O O O O Hf O Hf O Hf O Hf O O Hf O O Hf O O O Hf O Hf O O O O O Hf O O O Hf O O O O Hf Hf O Hf Hf Hf O O O Hf O O O O O Hf O Ac O O Ac Pb O O O O Ac O O O Pb Ac Ac Ac O", "tags": "0111010001010011100100100000110011000100101011101110101000011010111101111122111211212222112221121111121221112222222211111211121212211212222112221111111111111111111", "positions_angstrom": [[2.293, 9.936, 7.461], [7.943, 0.774, 10.304], [7.151, 6.748, 12.659], [2.286, 5.746, 10.841], [10.026, 10.475, 7.666], [8.118, 7.772, 13.445], [7.614, 9.796, 6.357], [3.198, 8.731, 6.867], [0.568, 2.601, 8.934], [1.814, 10.027, 15.996], [9.346, 1.275, 5.569], [5.642, 0.495, 12.643], [1.461, 1.271, 8.942], [9.196, 4.045, 5.701], [5.969, 2.035, 13.138], [6.488, 5.84, 10.063], [7.935, 5.254, 12.729], [6.15, 9.936, 8.513], [1.002, 10.329, 8.361], [8.695, 4.509, 11.441], [3.392, 6.002, 7.743], [3.493, 7.612, 8.02], [10.168, 5.192, 11.364], [0.441, 7.893, 6.066], [5.853, 1.203, 6.551], [0.282, 7.858, 7.708], [1.754, 5.787, 7.809], [6.083, 5.442, 7.008], [5.192, 5.336, 10.853], [5.512, 0.362, 11.0], [0.398, 6.431, 8.518], [9.341, 2.633, 6.49], [7.737, 4.758, 10.161], [3.379, 3.382, 11.218], [2.081, 8.043, 5.794], [0.166, 2.857, 7.392], [4.703, 9.292, 6.385], [2.898, 4.373, 10.051], [6.062, 10.117, 6.896], [10.09, 9.16, 5.485], [0.162, 6.184, 15.082], [6.029, 2.026, 9.012], [9.574, 6.308, 16.349], [9.2, 10.286, 6.261], [0.784, 9.499, 9.785], [1.493, 3.758, 9.503], [0.33, 9.578, 11.378], [9.614, 5.577, 7.923], [10.444, 0.902, 11.385], [5.451, 2.628, 14.628], [9.658, 2.646, 9.665], [6.267, 6.156, 8.451], [3.856, 2.87, 14.497], [4.55, 5.86, 6.542], [1.387, 9.866, 12.604], [10.116, 6.56, 5.555], [7.469, 5.895, 6.235], [5.995, 3.833, 7.012], [8.076, 2.392, 7.47], [6.428, 0.599, 9.703], [5.793, 6.713, 13.506], [9.087, 5.544, 6.346], [9.153, 1.704, 10.872], [3.85, 4.76, 8.713], [0.642, 7.712, 11.668], [9.792, 7.863, 16.842], [7.044, 7.072, 11.047], [0.722, 6.354, 10.814], [6.465, 2.39, 7.494], [8.714, 2.931, 11.91], [9.25, 9.351, 11.841], [8.378, 9.363, 13.192], [6.412, 4.467, 20.883], [8.241, 0.624, 20.339], [4.692, 0.37, 22.505], [8.184, 1.632, 24.084], [4.211, 0.112, 13.216], [1.198, 5.776, 20.297], [3.129, 3.201, 19.153], [6.43, 2.783, 24.513], [6.415, 7.015, 20.653], [6.478, 8.444, 19.088], [9.93, 4.217, 22.982], [8.245, 9.776, 18.795], [4.691, 5.619, 22.5], [9.937, 0.341, 24.458], [1.18, 0.375, 22.501], [4.686, 6.879, 24.081], [0.902, 9.788, 18.726], [6.518, 8.696, 16.885], [9.939, 8.032, 24.511], [8.187, 8.348, 22.698], [4.689, 8.346, 22.693], [4.797, 1.953, 18.934], [2.929, 9.742, 20.848], [4.685, 1.632, 24.084], [4.74, 4.471, 18.808], [4.704, 5.915, 20.319], [9.875, 9.688, 20.853], [6.404, 3.133, 19.347], [6.076, 4.153, 14.82], [1.181, 1.632, 24.083], [6.937, 10.098, 13.104], [1.181, 3.099, 22.692], [1.183, 6.882, 24.078], [1.287, 4.19, 18.894], [6.494, 9.72, 20.806], [8.175, 5.856, 20.384], [6.44, 0.341, 24.456], [4.684, 3.093, 22.689], [2.933, 5.59, 24.444], [9.937, 9.469, 22.985], [8.18, 5.625, 22.501], [2.932, 4.212, 22.979], [8.181, 3.098, 22.694], [1.175, 5.623, 22.498], [1.186, 2.423, 14.718], [0.982, 6.977, 18.637], [3.175, 6.723, 16.131], [1.331, 1.418, 16.356], [2.959, 6.888, 20.266], [2.934, 8.03, 24.51], [3.001, 4.427, 20.85], [4.673, 0.482, 20.368], [2.596, 2.62, 17.261], [6.434, 5.59, 24.457], [9.87, 4.438, 20.698], [6.434, 8.031, 24.515], [9.923, 8.273, 19.026], [6.44, 9.465, 22.987], [8.192, 0.374, 22.503], [1.135, 0.345, 20.409], [9.724, 3.35, 18.765], [6.432, 4.216, 22.984], [8.159, 7.196, 18.834], [9.932, 2.783, 24.511], [2.934, 0.34, 24.452], [8.185, 6.879, 24.085], [2.933, 2.781, 24.509], [9.192, 9.885, 14.494], [5.062, 7.048, 18.514], [1.186, 8.349, 22.687], [9.93, 5.591, 24.454], [2.937, 9.465, 22.984], [10.03, 4.964, 17.192], [0.848, 8.513, 14.54], [7.984, 4.46, 18.857], [10.167, 2.021, 17.212], [1.851, 4.755, 16.141], [8.291, 3.952, 14.788], [6.192, 1.696, 15.733], [6.509, 1.722, 20.772], [2.694, 1.65, 20.282], [7.945, 1.952, 18.661], [2.917, 8.364, 18.172], [8.068, 5.963, 15.817], [10.083, 1.721, 20.11], [9.96, 6.972, 20.619], [4.14, 5.213, 12.753], [5.728, 6.599, 16.099], [7.776, 0.145, 16.519], [2.446, 1.61, 12.756], [4.848, 9.741, 18.842]]}, "structure_after_r2SCAN": {"cell_angstrom": [10.5, 10.5, 30.0], "elements": "O O Si O O O O Si Si O O Si O O O Si O O Si Si Si O O Si O O O Si O O Si Si O O O O O Si Si O O O Si Si O O Si O O Si O O O O O O O O O Si O Si Si O O O O Si Si O O Si O Hf O Hf O Hf Hf O O Hf Hf O O O O Hf O O O O O O O Hf O Hf O Hf O Hf O O Hf O O Hf O O O Hf O Hf O O O O O Hf O O O Hf O O O O Hf Hf O Hf Hf Hf O O O Hf O O O O O Hf O Ac O O Ac Pb O O O O Ac O O O Pb Ac Ac Ac O", "tags": "0111010001010011100100100000110011000100101011101110101000011010111101111122111211212222112221121111121221112222222211111211121212211212222112221111111111111111111", "positions_angstrom": [[2.293, 9.936, 7.461], [7.955, 0.723, 10.243], [7.225, 6.685, 12.598], [2.295, 5.703, 10.816], [10.026, 10.475, 7.666], [8.227, 7.678, 13.412], [7.614, 9.796, 6.357], [3.198, 8.731, 6.867], [0.568, 2.601, 8.934], [1.585, 9.402, 15.7], [9.346, 1.275, 5.569], [5.61, 0.226, 12.648], [1.461, 1.271, 8.942], [9.196, 4.045, 5.701], [5.7, 1.784, 13.171], [6.56, 5.802, 10.022], [7.938, 5.172, 12.632], [6.15, 9.936, 8.513], [1.002, 10.329, 8.361], [8.701, 4.424, 11.367], [3.392, 6.002, 7.743], [3.493, 7.612, 8.02], [10.214, 5.014, 11.331], [0.441, 7.893, 6.066], [5.853, 1.203, 6.551], [0.282, 7.858, 7.708], [1.754, 5.787, 7.809], [6.083, 5.442, 7.008], [5.288, 5.233, 10.799], [5.564, 0.24, 11.007], [0.398, 6.431, 8.518], [9.341, 2.633, 6.49], [7.805, 4.717, 10.059], [3.399, 3.335, 11.176], [2.081, 8.043, 5.794], [0.166, 2.857, 7.392], [4.703, 9.292, 6.385], [2.905, 4.338, 10.02], [6.062, 10.117, 6.896], [10.09, 9.16, 5.485], [-0.152, 5.51, 14.725], [6.029, 2.026, 9.012], [9.291, 5.716, 15.986], [9.2, 10.286, 6.261], [0.78, 9.466, 9.764], [1.501, 3.754, 9.475], [0.276, 9.569, 11.33], [9.614, 5.577, 7.923], [10.433, 0.843, 11.349], [5.143, 2.509, 14.568], [9.67, 2.634, 9.686], [6.267, 6.156, 8.451], [3.542, 2.683, 14.519], [4.55, 5.86, 6.542], [1.348, 9.681, 12.535], [10.116, 6.56, 5.555], [7.469, 5.895, 6.235], [5.995, 3.833, 7.012], [8.076, 2.392, 7.47], [6.423, 0.583, 9.686], [5.819, 6.711, 13.355], [9.087, 5.544, 6.346], [9.137, 1.648, 10.836], [3.85, 4.76, 8.713], [0.523, 7.557, 11.606], [9.582, 7.227, 16.54], [7.127, 7.033, 10.991], [0.705, 6.214, 10.768], [6.465, 2.39, 7.494], [8.634, 2.847, 11.871], [9.209, 9.31, 11.783], [8.466, 9.286, 13.205], [5.923, 3.834, 20.407], [7.803, 0.036, 19.951], [4.245, -0.284, 22.071], [7.737, 0.978, 23.65], [4.232, -0.316, 13.188], [0.733, 5.115, 19.896], [2.635, 2.498, 18.714], [5.983, 2.129, 24.079], [5.984, 6.384, 20.248], [6.069, 7.874, 18.717], [9.484, 3.564, 22.548], [7.852, 9.195, 18.431], [4.245, 4.966, 22.066], [9.49, -0.313, 24.024], [0.734, -0.279, 22.067], [4.239, 6.225, 23.648], [0.438, 9.236, 18.297], [6.139, 8.259, 16.615], [9.493, 7.379, 24.077], [7.741, 7.694, 22.264], [4.242, 7.693, 22.259], [4.315, 1.306, 18.476], [2.495, 9.1, 20.38], [4.238, 0.978, 23.65], [4.207, 3.833, 18.332], [4.291, 5.271, 19.87], [9.469, 9.064, 20.439], [5.919, 2.517, 18.837], [5.741, 4.028, 14.353], [0.735, 0.978, 23.649], [7.003, 10.03, 13.218], [0.734, 2.445, 22.258], [0.737, 6.229, 23.644], [0.842, 3.563, 18.498], [6.069, 9.118, 20.404], [7.717, 5.232, 19.945], [5.994, -0.312, 24.022], [4.237, 2.44, 22.256], [2.487, 4.936, 24.01], [9.49, 8.816, 22.551], [7.733, 4.971, 22.067], [2.486, 3.559, 22.545], [7.735, 2.444, 22.26], [0.729, 4.969, 22.064], [0.896, 1.937, 14.393], [0.678, 6.435, 18.328], [2.699, 6.318, 15.542], [0.652, 0.654, 15.837], [2.494, 6.195, 20.022], [2.488, 7.376, 24.076], [2.551, 3.791, 20.418], [4.245, -0.105, 19.967], [1.854, 1.709, 17.002], [5.988, 4.936, 24.023], [9.413, 3.809, 20.273], [5.988, 7.378, 24.081], [9.495, 7.69, 18.642], [5.993, 8.811, 22.553], [7.745, -0.28, 22.069], [0.674, -0.23, 19.982], [9.28, 2.752, 18.292], [5.986, 3.563, 22.55], [7.725, 6.611, 18.422], [9.485, 2.13, 24.077], [2.488, -0.313, 24.018], [7.739, 6.226, 23.652], [2.486, 2.128, 24.075], [9.307, 9.794, 14.495], [4.579, 6.482, 18.158], [0.74, 7.696, 22.254], [9.484, 4.937, 24.02], [2.491, 8.812, 22.55], [9.644, 4.346, 16.834], [0.872, 7.763, 14.174], [7.531, 3.844, 18.413], [9.521, 1.408, 16.723], [1.567, 4.019, 15.726], [7.999, 3.484, 14.493], [5.922, 1.86, 15.832], [6.025, 1.127, 20.316], [2.305, 1.046, 20.019], [7.504, 1.336, 18.306], [2.491, 7.932, 17.619], [7.766, 5.511, 15.49], [9.663, 1.116, 19.679], [9.51, 6.323, 20.188], [4.218, 5.103, 12.643], [5.415, 6.192, 15.763], [7.369, -0.148, 16.242], [2.493, 1.317, 12.59], [4.428, 9.152, 18.45]]}, "run_times": ["melt and quench of 2 cells with the learned potential PET-MAD, 64 runs (163 atoms): 2,033 to 6,212 s each on 4 vCPUs (AMD EPYC, Intel Xeon).", "r²SCAN relaxation, 128 runs (163 atoms): 341 to 1,994 s each on 16 vCPUs (AMD EPYC, Intel Xeon).", "HSE06 single point, 4 runs (163 atoms): 802 to 1,280 s each on 16 vCPUs (AMD EPYC, Intel Xeon)."]}